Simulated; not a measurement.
{"formula": "Mg6RhAg5", "space_group": "Immm", "property": "relaxed structure and formation energy", "method": {"name": "r²SCAN", "program": "dft", "known_error": "On alloys and other crystals with few anions or none in our tests, it missed measured formation enthalpies by 0.05 eV per atom and volumes by 1.5% on average. Its competing phases and elements may have used any of our builds. Put on one zero, their energies agreed within 0.13 meV per atom in nine of ten, but about one magnetic run in fifty ended in another state."}, "notes": ["The hull is built from a list of measured and predicted phases of these elements, in the same method. Most of those were relaxed by a learned potential and then loosely by DFT, which in a few left the potential's cell as it was.", "In our tests the cohesive energies of 22 transition metals missed by 0.4 eV per atom on average, and a compound carries its elements' errors in proportion.", "The states at the Fermi level are averaged over about 0.1 eV.", "A label such as Mg1 counts that element's sites, in the structure's order.", "The formation energy is relative to hcp Mg, fcc Rh and fcc Ag."], "values": {"formation_energy_eV_per_atom": -0.258, "energy_above_hull_meV_per_atom": 10, "cohesive_energy_eV_per_atom": 2.76, "band_gap_eV": 0.0, "states_at_fermi_level_per_eV_per_atom": 0.31, "unenhanced_sommerfeld_coefficient_mJ_per_K2_per_mol_of_atoms": 0.73, "density_g_per_cm3": 6.26, "volume_Å3_per_atom": 17.42, "magnetic_order": "none", "dimensions_of_bonding": 3, "is_polar": false, "nearest_neighbours_Å": {"Mg–Rh": 2.72, "Mg–Ag": 2.79}, "neighbours": {"Mg1": "2 Rh at 2.77 Å, 6 Ag (2 at 2.82, 2 at 2.89 and 2 at 2.91 Å) and 5 Mg (1 at 3.06 and 4 at 3.20 Å)", "Mg2": "1 Rh at 2.72 Å, 7 Ag at 2.79 to 2.89 Å and 3 Mg (1 at 3.17 and 2 at 3.20 Å)", "Rh": "8 Mg (4 at 2.72 and 4 at 2.77 Å) [cube]", "Ag1": "8 Mg (4 at 2.79 and 4 at 2.89 Å), 2 Rh at 3.28 Å and 4 Ag at 3.28 Å", "Ag2": "8 Mg (4 at 2.80, 2 at 2.82 and 2 at 2.89 Å) and 4 Ag (2 at 3.20 and 2 at 3.28 Å)", "Ag3": "8 Mg (6 at 2.86 and 2 at 2.91 Å) and 6 Ag (2 at 3.20 and 4 at 3.28 Å)"}, "lowest_mixture_of_other_formulas": [{"formula": "MgAg", "space_group": "Pm-3m", "share_of_atoms": 0.667, "formation_energy_eV_per_atom": -0.211, "structure_is_from": "the Materials Project"}, {"formula": "Mg2RhAg", "space_group": "P4/mmm", "share_of_atoms": 0.333, "formation_energy_eV_per_atom": -0.382, "structure_is_from": "OQMD"}], "energy_above_that_mixture_meV_per_atom": 10}, "structure": {"cell": {"a": 4.607, "b": 6.551, "c": 13.852}, "sites": [["Mg", "4g", 0, 0.2339, 0], ["Mg", "8l", 0, 0.2578, 0.3401], ["Rh", "2b", 0, 0.5, 0.5], ["Ag", "2c", 0.5, 0.5, 0], ["Ag", "4i", 0, 0, 0.1711], ["Ag", "4j", 0.5, 0, 0.3314]], "relaxed_in": "r²SCAN", "before_relaxation": {"source": "a calculated one from the Alexandria database", "space_group": "C2/m", "cell": {"a": 14.476, "b": 6.752, "c": 4.607, "beta": 107.55}, "sites": [["Mg", "4g", 0, 0.2314, 0], ["Mg", "8j", 0.1602, 0.241, 0.6578], ["Rh", "2c", 0, 0, 0.5], ["Ag", "2d", 0, 0.5, 0.5], ["Ag", "4i", 0.1718, 0, 0.1706], ["Ag", "4i", 0.3324, 0, 0.8366]]}}, "notes_on_the_results": {"notes": ["DFT reaches this structure both by itself and after a learned potential has taken the relaxation's first steps. No distortion of lower symmetry was looked for, except any that an order of spins or orbitals brings, so the crystal may be unstable against one.", "The crystal's relaxation began in space group C2/m with 12 atoms in the primitive cell, and ended within 0.03 Å of the higher symmetry of space group Immm.", "No other structure of this formula was found to lie lower.", "No lower state came from starting with parallel or opposed spins."]}, "run_times": {"relaxation_and_ground_state": ["The learned potential PET-MAD, first guess at the structure, which DFT may not use (12 atoms): 13 s on 4 vCPUs (AMD EPYC).", "r²SCAN single point, 14 runs: from 11 s (12 atoms, 48 k-points, spin-polarised) to 2.2 min (24 atoms, 120 k-points, spin-polarised, light settings) on 4 vCPUs, summing to 7.9 min.", "r²SCAN relaxation, 3 runs (12 atoms): from 14 s (64 k-points, 5 steps) to 65 s (192 k-points, 7 steps) on 4 vCPUs, summing to 1.7 min.", "r²SCAN single point with band energies (12 atoms, 192 k-points, bands at 175 k-points): 36 s on 4 vCPUs (Intel Xeon 6975P-C).", "Together these used 42 vCPU-minutes."]}}